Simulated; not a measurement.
{"formula": "Mn2PtAu4", "space_group": "C2/m", "property": "magnetocrystalline anisotropy and orbital moments", "method": {"name": "r²SCAN with spin–orbit coupling, in the projected form, by second variation, summed by tetrahedra", "program": "dft", "known_error": "On 20 ferromagnetic metals in our tests, given their measured structures and orders, it had the measured easy direction for 16 and the anisotropy constant within a factor of two for 10, but another order can reverse its sign. r²SCAN has no unique form for spins that can tilt. On 60 random magnets with small cells, in the DFT code but with smearing, older PAW data and coarser k-meshes, the spin–orbit part in its multicollinear form, which we trust less, differed from the projected form's by a median of 21%, and had the other sign for 6. In the projected form, second variation came within 10% of self-consistent runs for 56 of the 58 of those that had both."}, "notes": ["The anisotropy field is 2K/M, the magnetic hardness is √(K/μ₀M²), and the bound on the energy product is for a coercivity as large as that field.", "With so heavy an element, second variation can be a third off a self-consistent result.", "The anisotropy is for 0 K, and includes the dipolar energy. We haven't tested the orbital moments against measurements.", "An element's sites are numbered as they come in the structure.", "The remaining notes are on the crystal's structure and ground state.", "r²SCAN can give a metal moments that are too large, or that the real one lacks, and can choose the wrong order."], "structure": {"cell": {"a": 9.264, "b": 3.891, "c": 6.436, "beta": 96.8}, "sites": [["Mn", "4i", 0.4275, 0, 0.2707], ["Pt", "2a", 0, 0, 0], ["Au", "4i", 0.136, 0, 0.4298], ["Au", "4i", 0.2847, 0, 0.8551]], "relaxed_in": "r²SCAN", "starting_structure": "a calculated one from the Alexandria database"}, "values": {"anisotropy_constant_MJ_per_m3": 0.74, "anisotropy_energy_meV_per_magnetic_atom": 0.27, "easy_axis": "[−0.20 0 1]", "hard_axis": "[1 0 0.57]", "direction_is_clear_of_the_k_point_error": true, "anisotropy_field_T": 2.1, "magnetic_hardness_parameter": 1.09, "bound_on_the_energy_product_kJ_per_m3": 156, "spin_magnetisation_T": 0.89, "orbital_moments_μB": {"spins along [−0.20 0 1]": {"Mn": 0.005, "Pt": 0.023, "Au1": 0.022, "Au2": 0.017}, "spins along b": {"Mn": 0.009, "Pt": 0.026, "Au1": 0.02, "Au2": 0.017}}}, "ground_state": {"method": "r²SCAN", "program": "dft", "energy_above_hull_meV_per_atom": 60, "magnetic_order": "ferromagnetic"}, "notes_on_the_results": {"notes": ["Spin–orbit coupling is added to the collinear state by second variation. In r²SCAN the spin moments within atomic spheres are Mn 4.20, Pt 0.15, Au1 0.04, Au2 0.04 μB.", "The easiest direction is [−0.20 0 1]. Spins along b cost 0.266 meV per magnetic atom more, and along [1 0 0.57], the hardest, 0.952. The barrier between the first two is K = 0.74 MJ/m³, to within about 0.08 from the k-points and how they are summed.", "In meV per magnetic atom, the energy along b less that along [−0.20 0 1] is made of +0.233 from spin–orbit coupling in second variation with smearing, +0.024 from removing the smearing and +0.009 from the dipolar fields between the atoms (without a sample's shape). Half the change in each element's spin–orbit energy is Mn +0.035, Pt +0.179, Au −0.019. That splits what two elements cause together equally between them, and would add up to the first part if second order were exact.", "Orbital moments are means over a site's atoms, projected on orthogonalised (Löwdin) atomic orbitals, in second variation, and positive where parallel to the atom's spin.", "The dipolar part is summed over the spin density of the run without spin–orbit coupling. It leaves out each atom's field on itself, taking an atom to be all the points that lie nearest to it. With touching spheres as the atoms, it would be +0.010 meV per magnetic atom, in place of +0.009.", "In its projected form, r²SCAN sees the spin density only along the direction that is being tested, so a tilt of the spins away from that direction has no exchange field.", "The finest k-mesh has 9,720 points. The directions' energies are summed on it by tetrahedra, which have no smearing but converge more slowly with the k-mesh. The density, the spin and orbital moments and the elements' shares have a Gaussian smearing of 0.1 eV. The PAW data and the cutoff, of 627 eV, are the defaults of the DFT code."]}, "run_times": {"this_property": ["r²SCAN single point (7 atoms, 360 k-points, spin-polarised): 85 s on 4 vCPUs (Intel Xeon).", "NumPy and SciPy, dipolar sum over the spin density: 8 s on 4 vCPUs (Intel Xeon).", "r²SCAN single point with force-theorem magnetic anisotropy, continued from the converged state, 2 runs (7 atoms, 360 k-points, spin-polarised): 13 min (2,880-point k-mesh for the non-self-consistent bands) and 32 min (9,720-point k-mesh for the non-self-consistent bands) on 4 vCPUs (Intel Xeon).", "Together these used 3.1 vCPU-hours."]}}